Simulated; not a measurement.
{"formula": "Ca2AuZn2P3", "space_group": "P6_3/mmc", "property": "optical response and colour of a metal", "method": {"name": "r²SCAN", "program": "dft", "known_error": "In our tests on 21 metals, its reflectance near 633 nm missed the measured one by 4 percentage points in the median, but by 19 to 28 in copper, TiN and AuAl₂, and in an earlier test by 38 in VN."}, "notes": ["The spectrum is that of independent particles, without local fields or spin–orbit coupling. The free electrons' damping isn't calculated, but taken as 0.1 eV. The transitions between bands are smeared by 0.1 eV, and their lifetimes, which would smooth peaks and dips, are left out.", "A reflectance is a flat surface's at normal incidence, and the colour is that of its mirror reflection in daylight. They and ε are means over polarisations. The film is free-standing and has that mean ε, and the sunlight is AM1.5G. The sphere is far smaller than the wavelength, and a value for a range is a mean over photon energy."], "caution": "Some of these results are doubtful; see the notes after them.", "values": {"unscreened_plasma_energy_of_free_electrons_eV": null, "polarisation_of_plasmon_and_onset": "none, as they are those of the mean ε", "lowest_plasmon_eV": null, "interband_onset_eV": null, "reflectance_percent": {"450 nm": 42, "550 nm": 40, "633 nm": 35, "650 nm": 34}, "permittivity_at_633_nm": {"ε1": 14, "ε2": 2.2}, "interband_ε2": {"0.5 eV": 4.7, "0.75 eV": 1.8, "1 eV": 2.2, "1.25 eV": 2.2, "1.5 eV": 2.0, "2 eV": 2.3, "3 eV": 16, "5 eV": 9.5}, "colour_CIELAB": {"L*": 69, "a*": -2, "b*": -4, "C*": 4}, "sunlight_absorbed_by_an_opaque_piece_percent": 66, "daylight_through_a_10_nm_film_percent": 42, "width_of_hyperbolic_range_eV": 0.0, "absorption_of_a_small_sphere_in_water_um2_per_um3": {"400 to 700 nm": 5.1, "700 to 1350 nm": 1.3}, "mean_interband_ε2_from_800_to_2500_nm": 2.2}, "structure": {"cell": {"a": 4.14, "c": 21.458}, "sites": [["Ca", "4e", 0, 0, 0.1556], ["Au", "2c", "1/3", "2/3", 0.25], ["Zn", "4f", "1/3", "2/3", 0.5422], ["P", "2d", "1/3", "2/3", 0.75], ["P", "4f", "1/3", "2/3", 0.0736]], "relaxed_in": "r²SCAN", "starting_structure": "a calculated one, made by putting other elements into a structure from the Materials Project or the Crystallography Open Database and relaxing it with the learned potential PET-OMat"}, "ground_state": {"method": "r²SCAN", "program": "dft", "energy_above_hull_meV_per_atom": 23, "magnetic_order": "none"}, "notes_on_the_results": {"notes": ["In this method it is a semimetal, whose few free carriers depend on how the Fermi level is smeared. Their plasma energy comes out about 1.1 eV (1.3 across c and 0.2 along c), which is too rough to count as a value, and the plasmon gets none either.", "Up to 8 eV, the mean ε₂ of the transitions between bands has local peaks of 16 at 3.0 eV, 18 at 3.9 eV and 11 at 6.0 eV. It is already over 1 at 0.3 eV, the lowest energy that is looked at, so no onset is given.", "At 633 nm, depending on the polarisation, it reflects 35% across c and 33% along c, a contrast of 3 points by the unrounded values.", "Between 0.5 and 5 eV, a small sphere of it in water absorbs with its most prominent peak at 0.53 eV, where its cross-section for each volume is 4.1 μm² per μm³ and ε is 0.47 + 6.9i for the polarisation that absorbs most. By 5 eV that cross-section has risen further, to 48. The sphere's plasmon needs ε₁ near −3.5 and a small ε₂.", "From 4.42 eV to 6.00 eV, ε₁ is negative for one polarisation and positive for another, and that is the widest of several such stretches. But to count as hyperbolic it has to be larger in size than ε₂ in both, and no such range is 0.05 eV wide. Within that stretch it comes nearest at 5.92 eV, where ε is −2.6 + 8.0i across c and 5.1 + 14i along c.", "The remaining notes are on the crystal's structure and ground state.", "The ground state's bands, in r²SCAN, touch or overlap only slightly, and that functional can close a real gap."]}, "run_times": {"this_property": ["r²SCAN single point with independent-particle optics (16 atoms, 242 k-points, 190 bands, k·p interpolation between the k-points): 3.0 min on 4 vCPUs (AMD EPYC)."]}}